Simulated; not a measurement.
{"formula": "YSc5N6", "space_group": "C2/m", "property": "point defect", "of": {"defect": "Y vacancy"}, "method": {"name": "r²SCAN supercell at one k-point, searched from several starting structures in PBEsol, corrected for its size, and set against HSE06's band edges", "program": "VASP 6.6.1, with our DFT code for the band edges and the permittivity, and pydefect 0.10.1 for the correction"}, "notes": ["Charges from +3 to −3 were calculated, in a supercell of 72 atoms whose images lie 9.7 Å apart. There, at one mean-value k-point, away from Γ, VASP relaxed 33 defect structures with PBEsol, and then, with r²SCAN, the best at each charge that the defect held. A relaxation stops, often at its first step in the second functional, once it is predicted to gain under 4 meV more in the first or 8 meV in the second, and that gain is counted. One that runs out of steps may have up to 50 meV left. The size correction (after Kumagai and Oba) uses a static permittivity of 61 to 68 by axis.", "N₂ is taken as no richer than at 1000 K and 1 bar, and all else is at 0 K.", "Only the nearest neighbours are listed, so longer bonds may be left out."], "caution": "Some of these results are doubtful; see the notes after them.", "structure": {"cell": {"a": 5.6, "b": 9.701, "c": 5.595, "beta": 109.46}, "sites": [["Y", "2a", 0, 0, 0], ["Sc", "2d", 0, 0.5, 0.5], ["Sc", "4g", 0, 0.3337, 0], ["Sc", "4h", 0, 0.1689, 0.5], ["N", "4i", 0.2582, 0, 0.7446], ["N", "8j", 0.2434, 0.3284, 0.7453]], "relaxed_in": "r²SCAN", "starting_structure": "a calculated one from the Alexandria database"}, "values": {"host_band_gap_eV": 0.95, "stable_charges": [3, -3], "transition_levels": [{"charges": "+3/-3", "above_valence_band_eV": 0.23, "below_conduction_band_eV": 0.72}], "formation_energy_with_fermi_level_at_valence_band_top_eV": {"+3": 5.36, "+2": 5.93, "+1": 6.75, "-3": 6.76}, "formation_energy_with_fermi_level_in_mid_gap_eV": 5.33, "growth_for_these_energies": {"favours_the_defect": "most", "chemical_potentials_from_elements_at_0_K_eV": {"Y": -2.89}, "in_equilibrium_with": ["the phases into which the crystal would decompose, in its place", "N₂ gas at 1000 K and 1 bar", "solid YN from the Materials Project"]}, "opposite_growth": {"chemical_potentials_from_elements_at_0_K_eV": {"Y": 0.0}, "in_equilibrium_with": ["the phases into which the crystal would decompose, in its place", "elemental Y"], "adds_to_formation_energy_eV": 2.89}, "capture_of_a_carrier": {"charge_before": 2, "captures": "hole", "zero_phonon_line_eV": 0.56, "relaxation_energy_eV": 0.85, "mean_phonon_energy_meV": 43, "huang_rhys_factor": 19.7, "classical_barrier_to_nonradiative_capture_eV": 0.02, "emission_peak_if_radiative_eV": null, "emission_width_at_300_K_eV": null}}, "ground_state": {"method": "r²SCAN", "program": "our DFT code", "energy_above_hull_meV_per_atom": 39, "magnetic_order": "none"}, "notes_on_the_results": {"notes": ["Aligned by the mean electrostatic potential, HSE06's valence-band top lies 0.40 eV below r²SCAN's, and its conduction-band bottom 0.18 eV above r²SCAN's, whose gap is 0.37 eV with the supercell's settings. Unless it is said below, a deep level stays put while those edges move, so its depth changes by that edge's shift.", "The level (+3/−3) takes more than one electron at once (negative U), and there the charge +2 lies 0.33 eV higher, +1 lies 0.92 eV higher, 0 lies 0.68 eV higher by a hydrogen-like estimate, −1 lies 0.45 eV higher by a hydrogen-like estimate and −2 lies 0.22 eV higher by a hydrogen-like estimate.", "At a charge of −3, its 6 nearest N (at first 2.35 Å away) move about 0.1 Å outwards. At a charge of +3, one N atom nearby moves 2.1 Å, and then has 2 N at 1.34 Å.", "These energies put the crystal 39 meV per atom above its competing phases of other formulas, so it is taken as level with them, which narrows the chemical potentials' range or fixes them.", "At a charge of +2 the defect can capture a hole from the valence-band top, which frees 0.56 eV. The atoms then move, by 4.8 amu^½ Å in mass-weighted distance, and give 0.85 eV to phonons, which is more than that, so it gives off no light. Of that relaxation, 0.08 eV is the correction for the cell's size, mostly for the ions' polarisation beyond it. The motion and its forces are only those within the cell. By the forces that set off that motion, the phonons' mean energy is 43 meV, and so the Huang–Rhys factor is 20. The two states' parabolas cross 0.02 eV up, which is the classical barrier to capture without light. Any error in HSE06's gap passes into these energies. This capture is at the level (+3/+2), 0.56 eV above the valence-band top and 0.39 eV below the conduction-band bottom. That isn't among the levels above, since the state at a charge of +2 misses being stable by 0.33 eV where it comes nearest. In that state, with one unpaired electron and 69% of the atoms' spin on two N, one N atom nearby moves 2.1 Å, into the empty site, and then has 1 N at 1.21 Å. Stiff modes rule the phonons' mean energy, so the Huang–Rhys factor is a lower bound. In our tests in GaN, this method's emission peaks were 0.15 to 0.9 eV too low.", "At a charge of −1 or above, the vacancy's holes can bond the anions around it in many ways. So further starting structures brought those anions together, or moved one towards the empty site. The most promising new structures, if any, were also relaxed in r²SCAN, and count where it finds them clearly lower. A still lower one isn't ruled out. That near the valence-band top, and at so high a charge, (+3/−3) may not lie in the gap at all, given the error of the correction for the cell's size.", "The remaining notes are on the crystal's structure and ground state.", "In r²SCAN, a gap as narrow as this crystal's is often half the real one, or less."], "on_the_method": {"known_error": "This sort of defect wasn't checked systematically, but donors' levels deeper than 0.1 eV were 0.4 eV from measured ones on average, and anion vacancies' 0.6 eV; formation energies were 0.5 eV off for Schottky and Frenkel pairs, nearly all in halides, and a like calculation of neutral oxygen vacancies was 0.8 eV off."}}, "run_times": {"this_property": ["Our DFT code, r²SCAN single point (12 atoms, 4×4×4 k-mesh): 7 s on 4 vCPUs (Intel Xeon 6975P-C).", "Our DFT code, HSE06 single point with band energies (12 atoms, 5×5×5 k-mesh, bands at 2 k-points): 1.9 min on 16 vCPUs (Intel Xeon).", "Our DFT code, r²SCAN single point with band energies (12 atoms, 135 k-points, bands at 4 k-points): 12 s on 4 vCPUs (Intel Xeon 6975P-C).", "Our DFT code, r²SCAN DFPT Γ-point phonons, permittivity and Born charges with their ground state (12 atoms, 180 k-points, 8×8×8 k-mesh for the density and further k-points of its own for the field's response): 1.9 min on 16 vCPUs (AMD EPYC).", "pydefect, finite-size charge corrections, 41 runs: 1 to 4 s each on 4 vCPUs, summing to 99 s.", "Its runs, timed or not, include those on the perfect crystal, and any on an element, but not those behind its hull of competing phases."]}}